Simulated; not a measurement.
{"film": "amorphous Ga–Zn oxide (Ga:Zn = 2:1)", "defect": "one added H", "method": "Plane-wave PAW DFT in VASP 6.6.1, with the potentials In_d, Ga_d_GW, Zn, O and H, at 450 eV, in a periodic amorphous cell of about 72 metal atoms, made self-consistent at the one k-point (¼, ¼, ¼). Each run begins with a rough one in PBEsol, which in a charged cell gives a BRMIX warning, as it starts from neutral atoms. Every run is a single point at a structure that r²SCAN relaxed in our DFT code, in a cell that a learned potential had quenched. A defect's structure is a minimum from a search about one site. It needn't be the lowest there, nor its charge the stable one. The cell has one defect for about 100 O, and a uniform background cancels any charge. Its O are matched to the perfect film's by the least movement, which also names any vacant site, and a distance from the defect is from the nearest of that site and its H. r²SCAN and LAK are meta-GGAs, and HSE06 is a screened hybrid. A quadrupole coupling, as NMR sees it, is C_Q = eQV_zz/h, where V_zz is the largest principal value in size of the electric field gradient at the nucleus, with the atoms at rest and no spin. η is that tensor's asymmetry, from 0 to 1, and near 1 the sign of C_Q means little. Q is 2.85783 for ²H, −25.58 for ¹⁷O, 772 for ¹¹⁵In, 107 for ⁷¹Ga and 122 for ⁶⁷Zn, in mb (Pyykkö, Mol. Phys. 116, 1328, 2018), the last good to 8%. The cores are frozen, so their polarisation is left out. The atoms described are any H, any hydroxyl's O, the nearest metal to any H on metal and, where electrons are trapped, the nearby metal or pair of metals whose spheres gain most s electrons in r²SCAN. Beside an H, those must also match the metals that hold the electrons in our DFT code. If that leaves no O or no metal, the most changed one is added, which is that within 4 Å whose 1s level the defect moves most, up or down. In, Ga and Zn count as bonded to O within 2.65, 2.35 and 2.5 Å, and to H within 2.45, 2.2 and 2.25, and H to O within 1.3.", "film's_making": "The film is modelled by 8 cubic, periodic and stoichiometric cells of 168 atoms, with no surface and no hydrogen of their own. A learned potential cooled each from a melt, at 10 K/ps from 1,900 to 700 K, at no pressure. r²SCAN relaxed the cells to zero pressure, though a cube keeps a shear stress of about 1 GPa, and aged them: it put a vacancy (neutral, and +2) or a proton at each O, or a hydride beside each metal atom, relaxed, undid that and relaxed again, and kept any form that was over 0.04 eV lower with no O–O or metal–metal bond. A wider search can still find lower ones. A sputtered or ALD film isn't made so, and its structure may differ.", "known_errors": "Against PySCF's r²SCAN with all electrons in 11 small molecules, the gradients at In, Ga and Zn were on average 10 to 12% too small with the usual potentials, and 2 to 4% with semicore ones, which free the next s and p shells. With either they were about 4% too small at O, and 3% too large at H. In four cells of amorphous InGaZnO₄, semicore potentials raised In's by 10%, Ga's by 9% and Zn's by 4%. No value here is corrected for that. In five defects' cells with the usual potentials, a cutoff of 600 eV or four k-points moved an element's in r²SCAN by under 1% on average. No larger cell was tried, and no second code has repeated a film.", "lab_check": "Against seven measured couplings of Zn, Ga and O in crystalline oxides and hydroxides, r²SCAN's median miss was 20%, which misses our bar of 15%, LAK's 20% and HSE06's 18%. r²SCAN's were 20 to 26% too small at three Ga, 43% at the one Zn, and up to 17% too large at three O. With semicore potentials, which we tried afterwards, its median miss was 18%. We found none at In or H, or in a film.", "series": "Quadrupole couplings: added H atoms in amorphous Ga–Zn oxide (Ga:Zn = 2:1)", "cell": {"name": "cell 6, site 108", "atoms_with_no_defect": "Ga48 Zn24 O96", "side_Å": 12.84, "film's_density_g/cm³": 5.08}, "charge": "−1", "hydrogen_is": "H on metal", "atoms_within_4_Å_of_the_defect_or_described_below,_by_their_numbers_in_this_cell,_xyz_in_Å": "H 168: 0.00 0.00 0.00; Ga 9: -0.91 0.64 -1.21; Zn 71: 1.68 -0.70 0.05; O 139: 0.29 0.37 -2.68; O 152: -1.16 2.42 -0.84; O 108: -2.45 -0.25 -1.62; O 92: 1.49 -2.57 -0.06; Zn 54: -0.19 -2.87 0.78; O 157: 2.73 0.33 -1.14; O 95: 2.36 -0.47 1.84; O 140: -2.62 -0.47 1.48; O 156: -1.58 -2.61 -0.53; O 81: -0.16 1.23 2.90; Ga 34: -3.03 -1.44 -0.11; Ga 6: 1.97 1.26 -2.47; Ga 44: 1.53 0.52 3.10; O 127: -0.72 -2.30 2.58; O 136: 1.04 3.42 0.94; Ga 27: -0.23 2.97 2.19; Zn 49: 0.39 3.58 -0.96; Ga 1: -2.03 -1.09 3.15; Zn 70: -3.01 1.36 2.22", "about_this_form": ["This form came from a search for H on metal, which usually isn't the lowest at this charge: in r²SCAN a hydroxyl beside a metal–metal bond is often lower."], "nuclei": [{"nucleus": "²H of atom 168", "is": "an H on metal", "neighbours_(and_how_many_O_each_metal_has)": "Ga at 1.64 Å (3 O), Zn at 1.82 Å (3 O); nearest O at 2.72 and 2.81 Å", "C_Q_MHz": {"r²SCAN": 0.07, "LAK": 0.073, "HSE06": 0.072}, "η": {"r²SCAN": 0.2, "LAK": 0.19, "HSE06": 0.2}}, {"nucleus": "¹⁷O of atom 156", "is": "the most changed O within 4 Å", "neighbours_(and_how_many_O_each_metal_has)": "Ga at 1.81 Å (4 O), Ga at 1.91 Å (5 O), Zn at 1.93 Å (4 O)", "from_the_defect_Å": 3.1, "in_the_perfect_film": "Ga at 1.82 Å (4 O), Ga at 1.85 Å (4 O), Zn at 2.00 Å (4 O)", "moved_from_there_Å": 0.21, "in_the_perfect_film_in_r²SCAN": {"C_Q_MHz": 5.37, "η": 0.83}, "C_Q_MHz": {"r²SCAN": 5.56, "LAK": 5.24, "HSE06": 5.72}, "η": {"r²SCAN": 0.53, "LAK": 0.54, "HSE06": 0.54}}, {"nucleus": "⁷¹Ga of atom 9", "is": "the nearest metal to an H on metal", "neighbours": "O at 1.83, 1.84 and 1.91 Å; H at 1.64 Å; nearest metal Zn at 3.16 Å", "from_the_defect_Å": 1.64, "in_the_perfect_film": "O at 1.82, 1.83, 1.90 and 1.93 Å; nearest metal Ga at 3.01 Å", "moved_from_there_Å": 1.28, "in_the_perfect_film_in_r²SCAN": {"C_Q_MHz": -20.6, "η": 0.7}, "C_Q_MHz": {"r²SCAN": 17.1, "LAK": 17.2, "HSE06": 18.0}, "η": {"r²SCAN": 0.43, "LAK": 0.43, "HSE06": 0.44}}], "other_atoms_within_4_Å": {"columns": "the atom (and its neighbours), its distance from the defect in Å, C_Q in MHz in the perfect film in r²SCAN, the same here in r²SCAN, LAK and HSE06, and η here in r²SCAN", "rows": ["Zn 71 (3 O and 1 H, was 3 O) 1.82 60.2 27.6 27.7 28.0 0.70", "O 139 (Ga3) 2.72 5.99 5.78 5.40 5.98 0.44", "O 152 (GaZn2) 2.81 5.34 5.49 5.13 5.66 0.42", "O 108 (Ga2Zn) 2.95 5.01 5.74 5.37 5.94 0.08", "O 92 (Zn3) 2.96 3.96 -2.41 -2.28 -2.48 0.62", "Zn 54 (4 O) 2.98 -22.4 19.2 19.4 19.6 0.80", "O 157 (GaZn2) 2.98 5.71 5.34 4.86 5.56 0.47", "O 95 (Ga2Zn) 3.03 3.63 3.31 3.02 3.49 0.26", "O 140 (Ga2Zn) 3.05 4.98 5.05 4.73 5.22 0.84", "O 81 (Ga2Zn) 3.15 4.02 3.87 3.65 3.98 0.63", "Ga 34 (5 O, was 4 O) 3.35 12.0 12.0 12.0 12.4 0.15", "Ga 6 (4 O) 3.40 20.8 19.4 19.4 20.3 0.90", "Ga 44 (4 O) 3.50 19.6 18.2 18.2 18.9 0.86", "O 127 (Ga2Zn) 3.53 5.64 5.63 5.22 5.84 0.34", "O 136 (Ga2Zn) 3.69 5.30 5.26 4.91 5.44 0.89", "Ga 27 (4 O) 3.70 -14.8 -14.8 -14.9 -15.3 0.65", "Zn 49 (4 O) 3.73 12.1 15.3 15.5 15.9 0.37", "Ga 1 (5 O) 3.90 21.7 23.6 23.8 24.4 0.08", "Zn 70 (4 O) 3.97 19.7 18.0 18.3 18.4 0.37"]}, "run_times": ["r²SCAN ground state, with core levels and field gradients, in VASP, 2 runs (168 to 169 atoms): 411 to 641 s each on 16 vCPUs (AMD EPYC, Intel Xeon).", "LAK ground state, with core levels and field gradients, in VASP (169 atoms): 613 s on 16 vCPUs (AMD EPYC).", "HSE06 ground state, with core levels and field gradients, in VASP (169 atoms): 2,940 s on 16 vCPUs (Intel Xeon)."]}